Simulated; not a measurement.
{"formula": "BaLa2In2Se7", "space_group": "Pbam", "property": "an insulator's quasiparticle gap, as photoemission measures it", "method": {"name": "a repeat of G₀W₀, starting from the crystal as relaxed in r²SCAN+rVV10", "program": "VASP 6.6.1", "settings": {"start": "r²SCAN"}, "as_run": ["G₀W₀ was repeated only on a coarser k-mesh and with the smaller bases, with no estimate of the repeat's own error. The corrections for finer meshes and for the largest basis are our DFT code's in both results, and are unchecked."], "by_quantity": ["band gap, least direct gap: G₀W₀ from r²SCAN"], "the_first_calculation_in_general": "One step of many-body perturbation theory corrects a starting functional's band edges for screened exchange and correlation. Excitons, phonons and spin–orbit coupling, which usually lower absorption edges, are left out. Started from r²SCAN it averaged 0.1 eV above 24 simple solids' measured gaps, and started from HSE06 0.3, scattering by 0.2. From r²SCAN, shallow filled d levels left gaps too narrow, by 1.4 eV in CuCl and 0.5 in ZnO, probably partly because our basis is incomplete. Our DFT code calculates the quasiparticle levels. Our own scripts extrapolate them in plane waves and k-points, interpolate the corrections onto the crystal's denser bands, and for heavy atoms may estimate spin–orbit coupling from its effect in r²SCAN."}, "notes": ["VASP repeated G₀W₀ from r²SCAN on the ground state's structure, with its own PAW files, on 2 k-points. VASP also repeated the runs that extrapolate the basis, up to a cutoff of 165 eV in the screening, on a coarse mesh. The corrections for finer meshes and higher cutoffs are our DFT code's."], "caution": "Some of these results are doubtful; see the notes after them.", "values": {"band_gap_by_G₀W₀_from_r²SCAN_in_eV": 1.93, "least_direct_gap_by_G₀W₀_from_r²SCAN_in_eV": 1.93, "excess_of_the_least_direct_gap_over_the_band_gap_by_G₀W₀_from_r²SCAN_in_eV": 0}, "structure": {"cell": {"a": 12.138, "b": 12.955, "c": 4.207}, "sites": [["Ba", "2a", 0, 0, 0], ["La", "4g", 0.1184, 0.3566, 0], ["In", "4h", 0.2132, 0.6207, 0.5], ["Se", "2d", 0, 0.5, 0.5], ["Se", "4g", 0.1409, 0.717, 0], ["Se", "4h", 0.08, 0.1939, 0.5], ["Se", "4h", 0.2109, 0.9344, 0.5]], "relaxed_in": "r²SCAN+rVV10", "starting_structure": "a calculated one from the Open Quantum Materials Database"}, "notes_on_the_results": {"notes": ["Band gap by G₀W₀: 1.93 eV with VASP's runs in place of those of our DFT code, against 1.88 from our DFT code alone.", "G₀W₀ was repeated only on a coarser k-mesh and with the smaller bases, with no estimate of the repeat's own error. The corrections for finer meshes and for the largest basis are our DFT code's in both results, and are unchecked."]}, "run_times": {"this_calculation": ["VASP, G₀W₀@r²SCAN quasiparticle energies with their ground state, 3 runs (24 atoms, 2 k-points): from 29 min (1,740 bands, 100 eV screening cutoff) to 2.4 h (3,420 bands, 165 eV screening cutoff) on 60 vCPUs, summing to 3.6 h."]}}